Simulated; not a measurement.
{"formula": "Ti3Te4Se2", "space_group": "P3m1", "property": "electric field gradients and quadrupole couplings", "method": {"name": "r²SCAN+rVV10", "program": "dft", "known_error": "In our tests on 74 crystals, 83 quadrupole couplings of various elements lay typically 10% from the measured ones, and within 25% four times in five, though small ones can be far off."}, "notes": ["The gradients are for atoms at rest. Vzz is the tensor's principal value of largest size. A coupling is the size of eQVzz/h, for the isotope's tabulated quadrupole moment Q (Stone, IAEA, INDC(NDS)-0833, 2021). A site's number counts its element's sites in the structure's order.", "Spin–orbit coupling is left out, which can move the gradients at and beside Te. In our tests it moved some heavy elements' by next to nothing, and Bi's in Bi₂Se₃ by over half."], "values": {"sites": {"Ti1": {"Vzz_1e21_V_per_m2": -3.04, "asymmetry": 0.0, "Vzz_axis": "along c", "isotope": "49Ti", "quadrupole_coupling_size_MHz": 18.1, "highest_NQR_line_MHz": 3.89}, "Ti2": {"Vzz_1e21_V_per_m2": -2.03, "asymmetry": 0.0, "Vzz_axis": "along c", "isotope": "49Ti", "quadrupole_coupling_size_MHz": 12.1, "highest_NQR_line_MHz": 2.6}, "Ti3": {"Vzz_1e21_V_per_m2": -2.03, "asymmetry": 0.0, "Vzz_axis": "along c", "isotope": "49Ti", "quadrupole_coupling_size_MHz": 12.1, "highest_NQR_line_MHz": 2.6}, "Te1": {"Vzz_1e21_V_per_m2": -13.0, "asymmetry": 0.0}, "Te2": {"Vzz_1e21_V_per_m2": -17.5, "asymmetry": 0.0}, "Te3": {"Vzz_1e21_V_per_m2": -16.9, "asymmetry": 0.0}, "Te4": {"Vzz_1e21_V_per_m2": -12.1, "asymmetry": 0.0}, "Se1": {"Vzz_1e21_V_per_m2": 0.35, "asymmetry": 0.0}, "Se2": {"Vzz_1e21_V_per_m2": 0.16, "asymmetry": 0.0}}}, "structure": {"cell": {"a": 3.694, "c": 19.586}, "sites": [["Ti", "1a", 0, 0, 0], ["Ti", "1a", 0, 0, 0.3209], ["Ti", "1a", 0, 0, 0.6468], ["Te", "1b", "1/3", "2/3", 0.089], ["Te", "1b", "1/3", "2/3", 0.4129], ["Te", "1b", "1/3", "2/3", 0.7388], ["Te", "1c", "2/3", "1/3", 0.9114], ["Se", "1c", "2/3", "1/3", 0.2503], ["Se", "1c", "2/3", "1/3", 0.5763]], "relaxed_in": "r²SCAN+rVV10", "starting_structure": "a guess, made by putting other elements into another crystal's structure, and relaxing or resizing it with learned potentials"}, "ground_state": {"method": "r²SCAN+rVV10", "program": "dft", "energy_above_hull_meV_per_atom": 4, "magnetic_order": "none"}, "notes_on_the_results": {"notes": ["At Te1, Te2, Te3, Te4, Se1 and Se2, a coarser mesh of k-points may change the gradient by up to a quarter, or by 0.04 × 10²¹ V/m² where it is small."]}, "run_times": {"this_property": ["r²SCAN+rVV10 single point with electric field gradients, 2 runs (9 atoms): 22 s (972 k-points) and 42 s (2,178 k-points) on 16 vCPUs (AMD EPYC)."]}}